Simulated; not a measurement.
{"property": "how strain changes a point defect's energies", "host": "hcp Ru", "formula": "Ru", "defect": "Mn on a site of Ru", "symbol": "Mn_Ru", "method": "Plane-wave PAW DFT, in a supercell of 96 sites with 6×6×6 k-points, Methfessel–Paxton smearing of 0.2 eV and the defect's own symmetry, at 0 K and without vibrations, dispersion or spin–orbit coupling. It started on that site and was rattled and relaxed, and no other site was searched. PBEsol relaxed the atoms to 0.005 eV/Å without strain, and to 0.01 at each strain of the series. r²SCAN and RPBE each moved the atoms again, without strain. Each method has its own lattice and elastic constants, and its cutoff's middle is 390 eV in PBEsol, 570 eV in r²SCAN and 390 eV in RPBE. Each relaxed cell was searched for lower electronic states of that symmetry. A strained one starts from the unstrained structure and magnetic order, so another form may come lower under strain. Dipoles come from the stress less the perfect supercell's, averaged over the defect's own symmetry.", "known_error": "On about 4×4×4 k-points the main method (PBEsol, or RPBE in Fe, Co and Ni) missed 63 measured volumes of solutes and vacancies in elemental metals by just over 25% of their mean size on average, with every clear sign right, which narrowly fails a mark that was set beforehand. It was worst in iron and for both vacancies that were checked, whose contractions came out about twice the measured ones. No compound was checked. The series' departures from straight lines depend on the k-mesh, and are unsure.", "definitions": "Strain and stress are positive in tension. The conventional cell's a lies along x and its b in the plane of x and y, and tensors are listed as xx, yy, zz, yz, xz and xy. The elastic dipole is minus the formation energy's slope in the strain, with the atoms' chemical potentials fixed. The relaxation volume is that energy's slope in the pressure, where 1 Å³ is 6.24 meV/GPa. It's the crystal's change of volume at a fixed number of sites. An atom's listed neighbours are only its nearest, and may leave out bonds that are over about a tenth longer. Under biaxial strain the crystal is a film on the named plane with a free face, and under uniaxial stress a bar along the named direction with free sides, both by linear elasticity.", "notes": ["In this host the slopes under biaxial strain or uniaxial stress may depend on the k-mesh. In three of eight repeats on a finer k-mesh in non-cubic metals, a single defect's slope under biaxial strain or uniaxial stress moved by 12 to 17%, while its volume held.", "At a volume change of -1.5% in PBEsol, the defect may have changed its form, as its spin moved.", "At a volume change of +1.5% in PBEsol, the defect may have changed its form, as its spin moved.", "At a biaxial strain of -2% in PBEsol, the defect may have changed its form, as its spin moved.", "At a biaxial strain of -1% in PBEsol, the defect may have changed its form, as its spin moved.", "At a biaxial strain of +1% in PBEsol, the defect may have changed its form, as its spin moved.", "At a biaxial strain of +2% in PBEsol, the defect may have changed its form, as its spin moved.", "At a uniaxial strain of -1% in PBEsol, the defect may have changed its form, as its spin moved."], "host_crystal": {"space_group": "P6_3/mmc", "a_b_c_Å": {"PBEsol": [2.691, 2.691, 4.247], "r²SCAN": [2.704, 2.704, 4.262], "RPBE": [2.734, 2.734, 4.312]}, "volume_per_atom_Å3": {"PBEsol": 13.32, "r²SCAN": 13.49, "RPBE": 13.96}, "bulk_modulus_GPa": {"PBEsol": 347, "r²SCAN": 338, "RPBE": 296}, "elastic_constants_in_PBEsol_GPa": {"C11": 630, "C12": 203, "C13": 189, "C33": 711, "C44": 209, "C66": 214}}, "structure_in_PBEsol": {"point_group_within_0.04_Å": "-6m2", "in_words": "One Mn has 12 Ru at 2.60 to 2.67 Å, and lies on a site of Ru, which in the perfect crystal has 12 neighbours at a mean 2.66 Å. The largest moments, in μB, are 0.50 on Mn.", "nearest_atoms_Å": ["Mn 0.00 0.00 0.00", "Ru 1.33 -0.77 2.10", "Ru 1.33 -0.77 -2.10", "Ru 0.00 1.53 2.10", "Ru -1.33 -0.77 2.10", "Ru 0.00 1.53 -2.10", "Ru -1.33 -0.77 -2.10", "Ru -1.34 2.31 0.00", "Ru -2.67 0.00 0.00", "Ru 1.33 -2.32 0.00", "Ru 2.67 0.00 0.00", "Ru -1.33 -2.32 0.00", "Ru 1.34 2.31 0.00"]}, "change_in_the_cell's_moment_μB": {"PBEsol": 0.4, "r²SCAN": 1.8, "RPBE": 1.4}, "guest's_moment_μB": {"PBEsol": 0.5, "r²SCAN": 3.1, "RPBE": 2.2}, "Bader_charges_and_volumes_in_PBEsol": "Mn +0.46 e and 10.0 Å³", "elastic_dipole_eV": {"PBEsol": [-5.4, -5.4, -5.8, 0.0, 0.0, 0.0], "r²SCAN": [-1.2, -1.2, 0.4, 0.0, 0.0, 0.0], "RPBE": [-2.9, -2.9, -2.6, 0.0, 0.0, 0.0]}, "relaxation_volume_Å3": {"PBEsol": -2.5, "r²SCAN": -0.3, "RPBE": -1.5}, "slopes_of_the_formation_energy": {"meV_per_%_of_biaxial_strain": {"(0 0 1)": {"PBEsol": 77, "r²SCAN": 26, "RPBE": 45}}, "meV_per_%_of_strain_under_uniaxial_stress": {"[1 0 0]": {"PBEsol": 28, "r²SCAN": 10, "RPBE": 17}}}, "agreement_of_the_methods": "Each of the defect's volumes and slopes has 3 methods. Of the 3 that aren't close to zero, they agree on every sign, and their range is a median 65% of the largest size.", "series_in_PBEsol": {"hydrostatic_pressure": {"volume_change_%": [-1.5, 0.0, 1.5], "pressure_GPa": [5.41, 0.0, -5.01], "defect": {"change_in_formation_energy_meV": [-87, 0, 77], "mean_distance_from_Mn_to_its_12_nearest_Ru_Å": [2.622, 2.636, 2.652]}}, "biaxial_strain_on_(0 0 1)": {"strain_%": [-2.0, -1.0, 0.0, 1.0, 2.0], "stress_GPa": [-16.55, -7.79, 0.0, 6.87, 12.88], "volume_change_per_unit_strain": 1.47, "defect": {"change_in_formation_energy_meV": [-178, -83, 0, 69, 124], "mean_distance_from_Mn_to_its_12_nearest_Ru_Å": [2.609, 2.622, 2.636, 2.651, 2.667]}}, "uniaxial_stress_along_[1 0 0]": {"strain_%": [-1.0, 0.0, 1.0], "stress_GPa": [-5.65, 0.0, 5.15], "volume_change_per_unit_strain": 0.54, "defect": {"change_in_formation_energy_meV": [-31, 0, 26], "mean_distance_from_Mn_to_its_12_nearest_Ru_Å": [2.63, 2.636, 2.641]}}}, "run_times": ["PBEsol relaxation, in the DFT code (96 atoms): 75 s on 32 vCPUs (AMD EPYC).", "PBEsol relaxation and search for lower states of the perfect supercell, in the DFT code (96 atoms): 78 s on 32 vCPUs (AMD EPYC).", "PBEsol relaxation and search for lower states, in the DFT code (96 atoms): 337 s on 32 vCPUs (AMD EPYC).", "PBEsol relaxations and searches for lower states under strain of the perfect supercell, in the DFT code, 3 runs (96 atoms): 152 to 347 s each on 32 vCPUs (AMD EPYC).", "PBEsol relaxations and searches for lower states under strain, in the DFT code, 3 runs (96 atoms): 981 to 1,933 s each on 32 vCPUs (AMD EPYC).", "r²SCAN relaxation and search for lower states of the perfect supercell, in the DFT code (96 atoms): 157 s on 32 vCPUs (AMD EPYC).", "r²SCAN relaxation and search for lower states, in the DFT code (96 atoms): 404 s on 32 vCPUs (AMD EPYC).", "RPBE relaxation and search for lower states of the perfect supercell, in the DFT code (96 atoms): 71 s on 32 vCPUs (AMD EPYC).", "RPBE relaxation and search for lower states, in the DFT code (96 atoms): 344 s on 32 vCPUs (AMD EPYC)."]}